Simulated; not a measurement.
{"conductor": "TiSi2 (C54)", "space_group": "Fddd", "boundary": "(122) twin boundary", "disorientation_deg": 105, "series": ["The resistance of grain boundaries in TiSi2 (C54): twins by 180° about the boundary's normal", "The resistance of the (122) twin boundary in C54 conductors"], "method": "Landauer transmission at zero bias between two semi-infinite perfect crystals, from plane-wave PAW DFT in our DFT code, in r²SCAN, PBEsol and LAK (the meta-GGA of Lebeda, Aschebrock and Kümmel), all on one structure. The junction's potential comes from a slab of 230 atoms, with about 15 Å or more of each crystal, k-points that span 38 Å or more, a Gaussian smearing of 0.1 eV and no search for lower electronic states. The program then solved that slab again with Fermi–Dirac occupations at 300 K, on k-points that it chose for an error of 1% in the resistance (180 inequivalent ones in r²SCAN, where the table of runs counts the first run's). Each crystal's potential comes from a bulk run of its own. The plane waves fade out smoothly around 360 eV in r²SCAN, 330 eV in PBEsol and 570 eV in LAK. The conductance per area, G, is averaged over the electrons' energies at 300 K, with the atoms at rest, and is summed over 520 inequivalent k-points in r²SCAN, which the program refined. With G₁ and G₂ the perfect crystals' ballistic conductances, the specific resistance is 1/G − (1/G₁ + 1/G₂)/2, a formula that takes the arriving electrons' directions to be randomised. 1 fΩ m² is 10⁻¹⁵ Ω m².", "structure_found_by": "The clean boundary is flat, ordered and at 0 K. 2,923 trials on interatomic potentials, ranked by the learned potential PET-MAD, proposed its forms, at the crystal's own composition. r²SCAN relaxed the best in a periodic bicrystal, whose boundaries are about 13 Å apart, and this is the lowest that ended soundly, or the simplest that ties with it. It was then set between two perfect crystals at r²SCAN's lattice, which were held at the offset of that bicrystal's grains, and r²SCAN relaxed the 19 Å between them again, in a slab with about 7 Å or more of each.", "tests": "On 15 ordered grain boundaries in 11 conductors, 25 Å of each crystal in the slab changed the resistance by at most 0.5%. Relaxing a region about 10 Å thicker around each of those boundaries changed its resistance by at most 2%. As a second code, SIESTA with TBtrans repeated 200 of our smaller ordered boundaries in PBEsol, on the same structures and by the same formula. Of those, 95 had a guest, and 183 were drawn at random. It gave no result on 2 more. Our DFT code's whole resistance differed from SIESTA's by a median 1.3%, and by at most 20%.", "lab_check": "We found no usable measurement of the resistance of a boundary or fault in such a compound. On elemental metals' clean boundaries this method missed its lab check, as in earlier studies, since real polycrystals resisted up to several times as much.", "results": {"r²SCAN": {"specific_resistance_fOhm_m2": 1.66, "conductance_per_fOhm_m2": 0.3077, "perfect_crystal's_ballistic_conductance_per_fOhm_m2": 0.629, "percent_of_channels_reflected": 51.1, "program's_estimate_of_the_k_sum's_error_in_the_conductance_percent": 0.7}, "PBEsol": {"specific_resistance_fOhm_m2": 1.66, "conductance_per_fOhm_m2": 0.3075, "perfect_crystal's_ballistic_conductance_per_fOhm_m2": 0.629, "percent_of_channels_reflected": 51.1, "program's_estimate_of_the_k_sum's_error_in_the_conductance_percent": 0.7}, "LAK": {"specific_resistance_fOhm_m2": 1.65, "conductance_per_fOhm_m2": 0.3094, "perfect_crystal's_ballistic_conductance_per_fOhm_m2": 0.633, "percent_of_channels_reflected": 51.1, "program's_estimate_of_the_k_sum's_error_in_the_conductance_percent": 0.7}}, "range_across_methods_as_percent_of_their_mean": 0.5, "resistivity_that_one_such_boundary_across_a_line_every_10_nm_would_add_uOhm_cm": {"r²SCAN": 16.6, "PBEsol": 16.6, "LAK": 16.5}, "copper_calculated_likewise": {"boundary": "Σ5 (210)[001] symmetric tilt boundary", "specific_resistance_fOhm_m2": {"r²SCAN": 0.142, "PBEsol": 0.14, "LAK": 0.146}, "this_boundary's_over_that": {"r²SCAN": 12, "PBEsol": 12, "LAK": 11}}, "the_boundary": {"about": "In r²SCAN, for the clean boundary in the periodic bicrystal. A bond joins unlike atoms within 3.47 Å. An atom is disturbed if its neighbours lie, as a root mean square, over a tenth of the shortest bond from their places in either grain.", "lattice_constants_A": [4.779, 8.228, 8.521], "energy_J_m2": 1.357, "excess_volume_A3_per_A2": 0.14, "repeat's_area_A2": 66.6, "the_boundary's_plane_is": "no mirror or glide plane", "disturbed_atoms_per_nm2": 36.0, "net_bonds_missing_per_nm2": 3.0, "shortest_distances_A": {"bicrystal": {"Si–Si": 2.31, "Si–Ti": 2.45, "Ti–Ti": 2.91}, "bulk": {"Si–Si": 2.52, "Si–Ti": 2.55, "Ti–Ti": 3.19}}}, "its_electrons": {"method": "r²SCAN", "percent_reflected_at_0.15_eV_below_the_Fermi_level_at_it_and_0.15_eV_above": [51, 51, 50], "least_and_most_Bader_charge_e": {"between_the_crystals": {"Ti": [1.16, 1.28], "Si": [-0.85, -0.45]}, "in_the_lower_crystal": {"Ti": 1.25, "Si": -0.62}}}, "structure": {"repeat_in_the_plane_A": [[5.9227, 0.0, 0.0], [-0.2075, 11.2422, 0.0]], "lower_crystal": {"fills_the_heights_below_A": 3.442, "vectors_A": [[-5.9227, 0.0, 0.0], [0.2075, -11.2422, 0.0], [2.8576, 3.5897, 1.2581]], "atoms_A": [["Ti", 2.736, 9.384, 7.94], ["Ti", 2.839, 8.841, 4.795], ["Si", 2.014, 7.792, 0.832], ["Si", 3.872, 8.805, 2.467], ["Si", 0.91, 7.79, 3.096], ["Si", 4.768, 9.893, 6.493]]}, "atoms_between_A": [["Ti", -0.02, 5.248, 3.534], ["Si", 1.012, 1.158, 3.723], ["Si", 4.975, 2.719, 3.979], ["Ti", -0.128, 9.855, 4.155], ["Si", 3.982, 0.151, 4.348], ["Si", 4.869, 7.313, 4.599], ["Ti", 2.842, 8.839, 4.795], ["Si", 3.87, 4.748, 4.994], ["Si", 1.898, 6.291, 5.231], ["Ti", 2.947, 2.219, 5.436], ["Si", 0.904, 3.727, 5.619], ["Si", 1.803, 10.92, 5.83], ["Ti", -0.02, 1.202, 6.05], ["Si", 0.796, 8.328, 6.218], ["Si", 4.768, 9.903, 6.473], ["Ti", -0.118, 5.778, 6.712], ["Si", 3.768, 7.289, 6.855], ["Si", 4.894, 3.266, 7.168], ["Ti", 2.829, 4.767, 7.338], ["Si", 3.859, 0.692, 7.472], ["Si", 1.923, 2.263, 7.774], ["Ti", 2.725, 9.369, 7.87], ["Si", 0.725, 10.937, 8.071], ["Si", 1.79, 6.828, 8.35], ["Ti", 5.689, 8.361, 8.544], ["Si", 0.791, 4.265, 8.868], ["Si", 4.76, 5.805, 9.025], ["Ti", 5.823, 1.735, 9.194], ["Si", 3.744, 3.242, 9.464], ["Si", 4.674, 10.489, 9.487], ["Ti", 2.811, 0.733, 9.801], ["Si", 3.588, 7.875, 9.91], ["Si", 1.617, 9.461, 10.141], ["Ti", 2.767, 5.323, 10.505], ["Si", 0.8, 6.869, 10.66], ["Si", 1.841, 2.729, 11.23], ["Ti", 5.74, 4.314, 11.353], ["Si", 0.747, 0.372, 11.39], ["Si", 4.613, 1.834, 11.4], ["Ti", 5.51, 8.952, 11.484], ["Si", 3.4, 10.313, 11.557], ["Si", 4.704, 6.568, 11.869], ["Ti", 2.624, 7.906, 12.304], ["Si", 1.357, 9.955, 12.907], ["Si", 2.134, 5.424, 12.913], ["Ti", 2.788, 0.998, 13.059], ["Si", 3.675, 3.538, 13.262], ["Si", 4.633, 10.667, 13.492], ["Ti", 5.738, 1.96, 13.663], ["Si", 4.601, 5.961, 14.091], ["Si", 0.528, 4.357, 14.212], ["Ti", 5.62, 8.507, 14.354], ["Si", 1.767, 7.105, 14.687], ["Si", 0.669, 11.208, 14.894], ["Ti", 2.673, 9.601, 15.045], ["Si", 1.879, 2.457, 15.117], ["Si", 3.789, 0.901, 15.442], ["Ti", 2.728, 4.935, 15.618], ["Si", 4.752, 3.415, 15.798], ["Si", 3.737, 7.502, 16.047], ["Ti", 5.77, 5.964, 16.238], ["Si", 4.716, 10.107, 16.444], ["Si", 0.731, 8.527, 16.698], ["Ti", 5.841, 1.389, 16.893], ["Si", 1.766, 11.117, 17.1], ["Si", 0.815, 3.896, 17.323], ["Ti", 2.865, 2.404, 17.494], ["Si", 1.84, 6.485, 17.717], ["Si", 3.798, 4.942, 17.944], ["Ti", 2.783, 9.035, 18.137], ["Si", 4.809, 7.507, 18.335], ["Si", 3.919, 0.345, 18.599], ["Ti", -0.184, 10.051, 18.764], ["Si", 4.9, 2.91, 18.958], ["Si", 0.946, 1.357, 19.218], ["Ti", -0.092, 5.441, 19.399], ["Si", 1.949, 3.926, 19.583], ["Si", 0.845, 7.981, 19.843], ["Ti", 2.883, 6.461, 20.025], ["Si", 1.843, 10.562, 20.217], ["Si", 3.799, 9.001, 20.472], ["Ti", 2.981, 1.858, 20.662], ["Si", 5.008, 0.333, 20.856], ["Si", 3.909, 4.397, 21.098], ["Ti", 0.014, 2.873, 21.285], ["Si", 4.912, 6.971, 21.476], ["Si", 0.949, 5.412, 21.725], ["Ti", -0.084, 9.509, 21.915]], "upper_crystal": {"fills_the_heights_above_A": 22.01, "vectors_A": [[5.9227, 0.0, 0.0], [-0.2075, 11.2422, 0.0], [-2.8576, -3.5897, 1.2581]], "atoms_A": [["Ti", 2.98, 1.858, 20.657], ["Ti", 2.876, 2.401, 17.512], ["Si", 3.701, 3.45, 13.549], ["Si", 1.843, 2.437, 15.185], ["Si", 4.805, 3.453, 15.814], ["Si", 0.947, 1.349, 19.211]]}}, "run_times": ["r²SCAN relaxation between two leads, in our DFT code (154 atoms): 14 s on one H200.", "r²SCAN transmission in our DFT code (230 atoms): 461 s on one H200.", "PBEsol transmission in our DFT code (230 atoms): 356 s on one H200.", "LAK transmission in our DFT code (230 atoms): 1,700 s on one H200."]}